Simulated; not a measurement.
{"formula": "TiPd3", "space_group": "Pm-3m", "property": "optical response and colour of a metal", "method": {"name": "r²SCAN", "program": "dft", "known_error": "In our tests on 21 metals, its reflectance near 633 nm missed the measured one by 4 percentage points in the median, but by 19 to 28 in copper, TiN and AuAl₂, and in an earlier test by 38 in VN."}, "notes": ["The spectrum is that of independent particles, without local fields or spin–orbit coupling. The free electrons' damping isn't calculated, but taken as 0.1 eV. The transitions between bands are smeared by 0.1 eV, and their lifetimes, which would smooth peaks and dips, are left out.", "A reflectance is a flat surface's at normal incidence, and the colour is that of its mirror reflection in daylight. They and ε are means over polarisations. The film is free-standing and has that mean ε, and the sunlight is AM1.5G. The sphere is far smaller than the wavelength, and a value for a range is a mean over photon energy. The dip is the lowest clear local minimum from 390 to 750 nm, and its place is only rough.", "The lowest plasmon is taken as the first energy at which ε₁ rises through zero with an ε₂ under 2, or under 5 if that zero is sharp. The strongest peak of energy loss can lie far higher. Over 8 eV ε₁ often grazes zero, so the plasmon can be many eV wide, and another zero could have counted. Its energy hasn't been tested against measurement.", "The remaining notes are on the crystal's structure and ground state.", "A real form can lie above another if it is made at high pressure or temperature. DFT can also misrank two forms, as r²SCAN puts rutile above anatase, and hcp Co above bcc."], "caution": "The crystal's structure or ground state is in some doubt; see the notes after the results.", "values": {"unscreened_plasma_energy_of_free_electrons_eV": 2.67, "lowest_plasmon_eV": 9.15, "interband_onset_eV": null, "reflectance_percent": {"450 nm": 55, "550 nm": 69, "633 nm": 69, "650 nm": 67}, "permittivity_at_633_nm": {"ε1": 3.8, "ε2": 60}, "dip_in_reflectance": {"wavelength_nm": 470, "reflectance_percent": 54}, "interband_ε2": {"0.5 eV": 7.9, "0.75 eV": 17, "1 eV": 27, "1.25 eV": 37, "1.5 eV": 55, "2 eV": 59, "3 eV": 33, "5 eV": 6.2}, "colour_CIELAB": {"L*": 86, "a*": -1, "b*": 10, "C*": 10}, "sunlight_absorbed_by_an_opaque_piece_percent": 37, "daylight_through_a_10_nm_film_percent": 10, "absorption_of_a_small_sphere_in_water_um2_per_um3": {"400 to 700 nm": 8.1, "700 to 1350 nm": 1.8}, "mean_interband_ε2_from_800_to_2500_nm": 29}, "structure": {"cell": {"a": 3.893}, "sites": [["Ti", "1a", 0, 0, 0], ["Pd", "3c", 0, 0.5, 0.5]], "relaxed_in": "r²SCAN", "starting_structure": "a calculated one from the Materials Project"}, "ground_state": {"method": "r²SCAN", "program": "dft", "energy_above_hull_meV_per_atom": 9, "magnetic_order": "none"}, "notes_on_the_results": {"notes": ["The mean ε₁ first rises through zero at 0.38 eV, but with an ε₂ of 20 that is too damped to count as a plasmon. The lowest zero that is sharp, or has little loss, is the plasmon at 9.15 eV.", "Up to 8 eV, the mean ε₂ of the transitions between bands has local peaks of 59 at 1.9 eV and 34 at 3.0 eV. It is already over 1 at 0.3 eV, the lowest energy that is looked at, so no onset is given. A clear window, in which it stays under 1 just above the plasmon, is looked for only where the plasmon lies under 5 eV.", "Between 0.5 and 5 eV, a small sphere of it in water absorbs with its most prominent peak at 2.56 eV, where its cross-section for each volume is 13 μm² per μm³ and ε is −2.2 + 20i. By 5 eV that cross-section has risen further, to 84. The sphere's plasmon needs ε₁ near −3.5 and a small ε₂.", "The remaining notes are on the crystal's structure and ground state.", "The crystal lies 9 meV per atom above another structure of this formula, one from the Materials Project in space group P6_3/mmc."]}, "run_times": {"this_property": ["r²SCAN single point with independent-particle optics (4 atoms, 11×11×11 k-mesh, 39 empty bands): 99 s on 4 vCPUs (AMD EPYC)."]}}